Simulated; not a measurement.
{"formula": "CaAg2GeSe4", "space_group": "I222", "property": "Bader charges", "method": {"name": "r²SCAN+rVV10, with Bader's analysis of the density", "program": "our DFT code", "known_error": "In our tests on over 100 crystals, our DFT code's and VASP's mean charges of an element differed by 0.01 e in the median, and by about 0.3 e at most, in perchlorates, where our DFT code's match a calculation with all the electrons."}, "notes": ["A Bader charge is not an oxidation state: in a salt it's usually smaller, and in an alloy it also counts how the atoms share the space.", "Our own script averages the atoms' charges, and gives any maximum of the density on a bond between two like atoms of a non-metal or metalloid to those atoms.", "The remaining notes are on the crystal's structure and ground state.", "r²SCAN+rVV10 puts Cu's and Ag's filled d levels too high, so such a compound's gap is typically 0.6 to 1.1 eV too narrow, and can close."], "values": {"mean_charges_e": {"Ag": 0.31, "Ca": 1.56, "Ge": 1.02, "Se": -0.8}, "mean_basin_volumes_Å3": {"Ag": 21.8, "Ca": 15.3, "Ge": 14.7, "Se": 30.3}}, "structure": {"cell": {"a": 7.121, "b": 7.367, "c": 7.431}, "sites": [["Ag", "4g", 0, 0.2997, 0], ["Ca", "2b", 0.5, 0, 0], ["Ge", "2c", 0, 0, 0.5], ["Se", "8k", 0.191, 0.1847, 0.3157]], "relaxed_in": "r²SCAN+rVV10", "starting_structure": "a calculated one, made by putting other elements into a structure from the Materials Project or the Crystallography Open Database and relaxing it with the learned potential PET-OMat"}, "ground_state": {"method": "r²SCAN+rVV10", "program": "our DFT code", "energy_above_hull_meV_per_atom": 45, "magnetic_order": "none"}, "run_times": {"this_property": ["Our DFT code, r²SCAN+rVV10 single point with Bader charges (8 atoms, 192 k-points): 26 s on 4 vCPUs (AMD EPYC)."]}}